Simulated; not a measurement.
{"formula": "Ca11Mg9Zn4", "space_group": "Cmmm", "property": "electric field gradients and quadrupole couplings", "method": {"name": "r²SCAN", "program": "dft", "known_error": "In our tests on 74 crystals, 83 quadrupole couplings of various elements lay typically 10% from the measured ones, and within 25% four times in five, though small ones can be far off."}, "notes": ["The gradients are for atoms at rest. Vzz is the tensor's principal value of largest size. A coupling is the size of eQVzz/h, for the isotope's tabulated quadrupole moment Q (Stone, IAEA, INDC(NDS)-0833, 2021). A site's number counts its element's sites in the structure's order."], "caution": "Some of these results are doubtful; see the notes after them.", "structure": {"cell": {"a": 15.339, "b": 23.257, "c": 3.866}, "sites": [["Ca", "2a", 0, 0, 0], ["Ca", "4g", 0.3036, 0, 0], ["Ca", "4i", 0, 0.159, 0], ["Ca", "4i", 0, 0.3692, 0], ["Ca", "8p", 0.2431, 0.1711, 0], ["Mg", "2c", 0.5, 0, 0.5], ["Mg", "8q", 0.1041, 0.2639, 0.5], ["Mg", "8q", 0.1487, 0.0708, 0.5], ["Zn", "8q", 0.148, 0.4019, 0.5]], "relaxed_in": "r²SCAN", "starting_structure": "a calculated one from the Alexandria database"}, "values": {"sites": {"Ca1": {"Vzz_1e21_V_per_m2": 1.22, "asymmetry": 0.15, "isotope": "43Ca", "quadrupole_coupling_size_MHz": 1.2, "highest_NQR_line_MHz": 0.257}, "Ca2": {"Vzz_1e21_V_per_m2": 1.17, "asymmetry": 0.54, "isotope": "43Ca", "quadrupole_coupling_size_MHz": 1.15, "highest_NQR_line_MHz": 0.239}, "Ca3": {"Vzz_1e21_V_per_m2": 0.3, "asymmetry": 0.48, "isotope": "43Ca", "quadrupole_coupling_size_MHz": 0.292, "highest_NQR_line_MHz": 0.061}, "Ca4": {"Vzz_1e21_V_per_m2": 1.25, "asymmetry": 0.31, "isotope": "43Ca", "quadrupole_coupling_size_MHz": 1.23, "highest_NQR_line_MHz": 0.262}, "Ca5": {"Vzz_1e21_V_per_m2": 0.71, "asymmetry": 0.16, "isotope": "43Ca", "quadrupole_coupling_size_MHz": 0.703, "highest_NQR_line_MHz": 0.15}, "Mg1": {"Vzz_1e21_V_per_m2": 1.61, "asymmetry": 0.04, "isotope": "25Mg", "quadrupole_coupling_size_MHz": 7.73, "highest_NQR_line_MHz": 2.32}, "Mg2": {"Vzz_1e21_V_per_m2": 0.52, "asymmetry": 0.8, "isotope": "25Mg", "quadrupole_coupling_size_MHz": 2.49, "highest_NQR_line_MHz": 0.681}, "Mg3": {"Vzz_1e21_V_per_m2": 0.39, "asymmetry": 0.97, "isotope": "25Mg", "quadrupole_coupling_size_MHz": 1.86, "highest_NQR_line_MHz": 0.495}, "Zn": {"Vzz_1e21_V_per_m2": 3.02, "asymmetry": 0.1, "Vzz_axis": "along c", "isotope": "67Zn", "quadrupole_coupling_size_MHz": 8.92, "highest_NQR_line_MHz": 2.67}}}, "ground_state": {"method": "r²SCAN", "program": "dft", "energy_above_hull_meV_per_atom": 42, "magnetic_order": "none"}, "notes_on_the_results": {"notes": ["At Ca1, Ca2, Ca3, Ca4, Ca5, Mg1, Mg2 and Mg3, a coarser mesh of k-points may change the gradient by up to a quarter, or by 0.04 × 10²¹ V/m² where it is small.", "Where the asymmetry is near 1, Vzz's sign and axis say little."]}, "run_times": {"this_property": ["r²SCAN single point with electric field gradients, 2 runs (24 atoms): 31 s (168 k-points) and 33 s (264 k-points) on 16 vCPUs (Intel Xeon)."]}}